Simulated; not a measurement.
{"formula": "CdPaCl6", "space_group": "R-3", "property": "Bader charges", "method": {"name": "r²SCAN+rVV10, with Bader's analysis of the density", "program": "our DFT code", "known_error": "In our tests on over 100 crystals, our DFT code's and VASP's mean charges of an element differed by 0.01 e in the median, and by about 0.3 e at most, in perchlorates, where our DFT code's match a calculation with all the electrons."}, "notes": ["A Bader charge is not an oxidation state: in a salt it's usually smaller, and in an alloy it also counts how the atoms share the space.", "Our own script averages the atoms' charges, and gives any maximum of the density on a bond between two like atoms of a non-metal or metalloid to those atoms.", "The values leave out spin–orbit coupling.", "The remaining notes are on the crystal's structure and ground state.", "Few compounds of Pa have been made, so a missing competing phase is likelier than usual.", "A partly filled 5f shell has several states in r²SCAN, and a calculation can end in one that is up to 0.1 eV per atom above the lowest, with another gap and another ranking of the magnetic orders.", "r²SCAN puts the filled 5f levels of protactinium too high and the empty ones too low, so the real gap may be much wider than r²SCAN's, as it was by 1.5 to 2 eV in our tests of three dioxides.", "With spin–orbit coupling a gap in r²SCAN+rVV10 is usually too narrow, so it needn't be nearer the real one than the gap without.", "r²SCAN+rVV10 can choose the wrong magnetic order, or give one to a crystal that really has none."], "caution": "The crystal's structure or ground state is in some doubt; see the notes after the results.", "values": {"mean_charges_e": {"Cd": 1.26, "Pa": 2.51, "Cl": -0.63}, "mean_basin_volumes_Å3": {"Cd": 15.8, "Pa": 19.7, "Cl": 30.3}}, "structure": {"cell": {"a": 6.436, "c": 18.177}, "sites": [["Cd", "3a", 0, 0, 0], ["Pa", "3b", 0, 0, 0.5], ["Cl", "18f", -0.0013, 0.3275, 0.2509]], "relaxed_in": "r²SCAN+rVV10", "starting_structure": "a calculated one from the Alexandria database"}, "ground_state": {"method": "r²SCAN+rVV10", "program": "our DFT code", "energy_above_hull_meV_per_atom": 35, "magnetic_order": "ferromagnetic", "kind_of_order_is_decided_in_this_method": false}, "notes_on_the_results": {"notes": ["The remaining notes are on the crystal's structure and ground state.", "The ground state's moments on protactinium are the spins alone, without the orbital moments that spin–orbit coupling brings. The real moments on protactinium, and their order, may be quite different, or they may vanish.", "The magnetic order is undecided, since the lowest states are too close to rank with confidence.", "The gap depends on the order: in r²SCAN+rVV10 and on the same k-points, another state, with opposed spins and no net moment, has a gap that is 0.09 eV wider."]}, "run_times": {"this_property": ["Our DFT code, r²SCAN+rVV10 single point with Bader charges (8 atoms, 200 k-points, spin-polarised): 28 s on 16 vCPUs (Intel Xeon)."]}}